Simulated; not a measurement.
{"formula": "Zr6Fe16Si7", "space_group": "I4/mmm", "property": "relaxed structure and formation energy", "method": {"name": "r²SCAN", "program": "dft", "known_error": "On magnetic metals in our tests, it missed measured formation enthalpies by 0.08 eV per atom and volumes by 2% on average. Its competing phases and elements may have used any of our builds. Put on one zero, their energies agreed within 0.13 meV per atom in nine of ten, but about one magnetic run in fifty ended in another state."}, "notes": ["A learned potential took the relaxation's first steps, and DFT finished it. No distortion of lower symmetry was looked for, except any that an order of spins or orbitals brings, so the crystal may be unstable against one.", "The hull is built from a list of measured and predicted phases of these elements, in the same method. Most of those were relaxed by a learned potential and then loosely by DFT, which in a few left the potential's cell as it was.", "In our tests the cohesive energies of 22 transition metals missed by 0.4 eV per atom on average, and a compound carries its elements' errors in proportion.", "The states at the Fermi level are averaged over about 0.1 eV.", "A label such as Zr1 counts that element's sites, in the structure's order.", "The formation energy is relative to ω-Zr (lower in r²SCAN than its usual form), ferromagnetic bcc Fe and diamond Si.", "r²SCAN puts the magnetic metals Cr, Fe and Co too low in energy beside many of their compounds, so one that has been made can seem unstable, most of all where that element is among its competing phases. In our tests, the formation energies of CoSb, Co₂P, Zr₂Co, HfCo₂, FeGe, FeSi and Cr₃Si lay about 0.1 to 0.2 eV per atom above measured ones, but those of Pt's alloys with Cr or Fe (CrPt₃, FePt, FePt₃ and Fe₃Pt) lay about as far below.", "r²SCAN can give a metal moments that are too large, or that the real one lacks, and can choose the wrong order."], "caution": "Some of these results are doubtful; see the notes after them.", "values": {"formation_energy_eV_per_atom": -0.409, "energy_above_hull_meV_per_atom": 66, "cohesive_energy_eV_per_atom": 5.29, "band_gap_eV": 0.0, "states_at_fermi_level_per_eV_per_atom": 0.78, "unenhanced_sommerfeld_coefficient_mJ_per_K2_per_mol_of_atoms": 1.85, "density_g_per_cm3": 6.88, "volume_Å3_per_atom": 13.62, "magnetic_order": "antiferromagnetic", "kind_of_order_is_decided_in_this_method": true, "net_moment_μB_per_formula_unit": 0.0, "dimensions_of_bonding": 3, "is_polar": false, "nearest_neighbours_Å": {"Fe–Si": 2.38, "Zr–Fe": 2.84}, "neighbours": {"Zr1 and Zr2": "8 Fe at 2.84 to 2.90 Å, 4 Si at 2.93 to 3.00 Å and 4 Zr at 3.30 to 3.40 Å [more Si from 3.37 Å]", "Fe1": "4 Si (1 at 2.42, 2 at 2.53 and 1 at 2.63 Å), 6 Fe at 2.56 to 2.96 Å and 3 Zr (2 at 2.84 and 1 at 2.90 Å)", "Fe2": "3 Si (2 at 2.38 and 1 at 2.39 Å), 6 Fe at 2.47 to 2.58 Å and 3 Zr (1 at 2.85 and 2 at 2.89 Å) [icosahedron]", "Si1": "8 Fe at 2.42 Å [cube]", "Si2": "8 Fe (4 at 2.39 and 4 at 2.63 Å) and 4 Zr at 2.93 Å [icosahedron]", "Si3": "8 Fe (4 at 2.38 and 4 at 2.53 Å) and 4 Zr (2 at 2.97 and 2 at 3.00 Å) [icosahedron]"}, "lowest_mixture_of_other_formulas": [{"formula": "ZrFeSi", "space_group": "Pnma", "share_of_atoms": 0.621, "formation_energy_eV_per_atom": -0.705, "structure_is_from": "the Materials Project"}, {"formula": "Fe10Si", "space_group": "C2/m", "share_of_atoms": 0.379, "formation_energy_eV_per_atom": -0.097, "structure_is_by_analogy": true}], "energy_above_that_mixture_meV_per_atom": 66}, "structure": {"cell": {"a": 8.164, "c": 11.853}, "sites": [["Zr", "4e", 0, 0, 0.3096], ["Zr", "8h", 0.2918, 0.2918, 0], ["Fe", "16n", 0, 0.234, 0.125], ["Fe", "16n", 0, 0.3487, 0.3278], ["Si", "2a", 0, 0, 0], ["Si", "4c", 0, 0.5, 0], ["Si", "8f", 0.25, 0.25, 0.25]], "relaxed_in": "r²SCAN", "before_relaxation": {"source": "a calculated one from the Materials Project", "space_group": "Fm-3m", "cell": {"a": 11.442}, "sites": [["Zr", "24e", 0.292, 0, 0], ["Fe", "32f", 0.1223, 0.1223, 0.1223], ["Fe", "32f", 0.3237, 0.3237, 0.3237], ["Si", "4a", 0, 0, 0], ["Si", "24d", 0, 0.25, 0.25]]}}, "notes_on_the_results": {"notes": ["The crystal's relaxation began in space group Fm-3m with 29 atoms in the primitive cell, and didn't keep that symmetry.", "No other structure of this formula was found to lie lower.", "Against the structure on which the magnetic orders were first compared, the lowest one's relaxation strains the crystal by up to 1.6% and shifts atoms by up to 0.12 Å."]}, "run_times": {"relaxation_and_ground_state": ["The learned potential PET-OMat, first guess at the structure, which DFT may not use (29 atoms): 9 s on 4 vCPUs (Intel Xeon).", "r²SCAN single point (29 atoms, 3×3×3 k-mesh, spin-polarised): 18 s on 16 vCPUs (Intel Xeon).", "r²SCAN single point, 3 runs (29 atoms, 5×5×5 k-mesh, spin-polarised, light settings): 48 s to 4.8 min each on 4 vCPUs (AMD EPYC 9R45), summing to 6.8 min.", "r²SCAN single point, 2 runs (29 atoms, 5×5×5 k-mesh, spin-polarised, light settings): 16 s to 2.5 min each on one H100 GPU.", "r²SCAN relaxation, 2 runs (spin-polarised): 6 s (29 atoms, 5×5×5 k-mesh, 10 steps) and 7 s (58 atoms, 64 k-points, 7 steps) on one H100 GPU.", "r²SCAN relaxation (29 atoms, 5×5×5 k-mesh, 6 steps): 27 s on 4 vCPUs (AMD EPYC).", "r²SCAN relaxation, 2 runs (58 atoms, 64 k-points, spin-polarised): 2.4 min (7 steps) and 2.9 min (8 steps) on 16 vCPUs.", "r²SCAN single point, 34 runs: from 11 s (29 atoms, 5×5×5 k-mesh, light settings) to 5.6 min (58 atoms, 64 k-points, spin-polarised, light settings) on 4 vCPUs, summing to 66 min.", "r²SCAN single point, 27 runs (spin-polarised): from 7 s to 4.8 min (both of those: 29 atoms, 5×5×5 k-mesh, light settings) on 16 vCPUs, summing to 27 min.", "r²SCAN single point, 8 runs (spin-polarised, light settings): from 4 s to 5 s (both of those: 29 atoms, 5×5×5 k-mesh) on one H100 GPU, summing to 38 s.", "r²SCAN single point, with its SCF unconverged (29 atoms, 5×5×5 k-mesh, spin-polarised, light settings): 6.3 min on 16 vCPUs (AMD EPYC).", "r²SCAN single point with band energies (58 atoms, 108 k-points, bands at 39 k-points, spin-polarised): 2.7 min on 16 vCPUs (Intel Xeon).", "Together these used 16 vCPU-hours and 3.6 min of an H100."]}}